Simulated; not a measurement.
{"material": "amorphous SiO₂/largely crystalline HfO₂ with an oxide layer of Pb", "family": "dipole layers between amorphous silica and largely crystalline hafnia", "design": {"dopant": "Pb", "codopant": null, "share": 50}, "added_cations_1e14_per_cm2": {"Pb": 7.26}, "method": "Learned potentials made this structure. NEP89 quenched the two films, and PET-MAD relaxed them, and then, with every mass set to 25 u, melted the middle of the stack at 5000 K, held it at 3200 K for 4.5 ps, cooled it to 1400 K in 9 ps and then to 100 K, and relaxed it. r²SCAN at 500 eV (PAW, Γ point, dipole correction) then relaxed it for up to 12 steps, towards 0.12 eV/Å. Atoms tagged 0 stayed where the potentials put them, and those tagged 2 moved as one body. The undoped stacks' and crystalline oxides' values were calculated beforehand in the DFT code, with the same PAW files. A threshold shift is the vacuum step of a blank, which is the same stack with a layer of HfO₂, less this stack's.", "check_against_measurements": "This method missed its check: for six elements, differences between mean shifts were 0.32 V off, where 0.25 was allowed and predicting no change gives 0.44. That supports a large change's direction, and not its size. The other quantities are unchecked. No measured shift was compared for Pb.", "limits": "There is no silicon channel, gate metal or fixed charge, and the layer was put at the interface by hand. The potentials have no explicit long-range electrostatics. PET-MAD's energies favour large dipoles more than r²SCAN's do, so it probably exaggerates differences between layers. The slab's free faces can set its gap. The melt's height is fixed by an assumed volume for each oxide, which the added thickness mostly repeats.", "note": "This is one small glass. Its step scatters from glass to glass by 0.6 to 1.2 V, depending on the layer, so only the mean of many is a prediction. A state's shares are as the DFT code divides it among the atoms, and another division would give other shares.", "zero_of_the_shifts": "The blank only adds HfO₂ to HfO₂, which should shift nothing, yet its vacuum step lies 0.26 ± 0.05 V from that of the stack with no layer, for an unknown cause. So the zero of these shifts is unsure by about that much, and those from the blank were mostly more negative than the measured ones.", "threshold_shift_of_all_cells_V": {"mean": -0.876, "standard_error": 0.071, "cells": 128, "mean_from_the_stack_with_no_layer": -0.611}, "r2SCAN": {"vacuum_step_hafnia_less_silica_eV": -0.955, "slab_gap_eV": 3.105, "highest_filled_state_shares": {"O": 0.69, "Si": 0.01, "Hf": 0.02, "Pb": 0.27}, "lowest_empty_state_shares": {"O": 0.32, "Si": 0.01, "Hf": 0.02, "Pb": 0.65}, "threshold_shift_V": -0.886, "largest_force_left_eV_per_angstrom": 0.257, "dopants": {"Pb": {"effective_coordination_number": 3.11, "oxygen_bond_angstrom": 2.307, "share_of_its_oxygens_on_Si": 0.72, "share_of_its_oxygens_on_Hf": 0.33}}, "Si_O_Si_bridges": 42, "oxygens_on_one_Si": 12, "O_O_bonds": 0}, "structure_from_the_learned_potentials": {"cell_angstrom": [10.5, 10.5, 30.0], "elements": "O Si O Si O O Si Si O Si O Si O O O O Si O O O O Si Si O O O Si O O O O O Si O O O O Si O O O O Si O O Si Si Si O O O Si O O Si O O O O O O Si Si O O O O O Si Si Si Si O Hf O O Hf O O O Hf Hf O O O Hf O Hf O Hf O O Hf O O O O Hf O O O O O Hf Hf O O Hf Hf O O Hf Hf O Hf O O Hf O O O O O O O O Hf O Hf O Hf O O O O O O Hf O O O Hf Hf Hf Pb O O Pb O O O O Pb O Pb Pb O Pb Pb Pb", "tags": "0011100001111100010101111001100101010111011010111111001101100000000000111122222221121211112122221211111121212222222221211112222111221212111121111111111111111111", "positions_angstrom": [[10.264, 2.8, 5.555], [2.263, 7.018, 7.1], [6.051, 4.89, 12.473], [2.228, 9.016, 16.331], [3.998, 9.038, 9.978], [3.798, 2.827, 8.344], [10.419, 5.594, 7.595], [8.931, 3.667, 6.064], [3.517, 6.931, 6.096], [6.626, 6.111, 13.403], [6.91, 3.134, 10.755], [3.915, 2.417, 9.906], [8.605, 2.042, 12.655], [3.239, 6.771, 11.263], [2.628, 7.058, 8.68], [5.298, 7.05, 7.92], [6.586, 6.3, 8.512], [1.498, 2.369, 15.006], [7.691, 7.498, 8.578], [8.979, 6.826, 10.797], [1.378, 5.684, 6.916], [1.525, 1.571, 11.695], [6.04, 9.066, 12.779], [9.212, 2.352, 10.002], [0.561, 0.4, 11.088], [4.754, 1.205, 6.403], [3.985, 2.627, 6.74], [6.179, 9.651, 11.218], [4.069, 1.609, 14.902], [5.816, 10.239, 8.374], [1.142, 0.468, 6.185], [6.11, 7.45, 12.662], [9.658, 3.0, 8.625], [4.608, 9.411, 13.503], [2.437, 2.69, 6.192], [2.349, 0.894, 12.922], [10.167, 6.987, 8.372], [9.319, 5.902, 12.079], [2.234, 10.242, 15.198], [7.141, 9.609, 13.851], [7.506, 3.908, 5.278], [1.475, 8.485, 10.6], [5.244, 10.093, 9.955], [3.308, 9.922, 7.495], [9.015, 4.392, 11.59], [5.055, 7.336, 6.333], [0.496, 9.668, 10.058], [9.076, 7.623, 9.414], [6.272, 5.637, 9.955], [0.842, 2.93, 12.213], [9.48, 9.128, 9.831], [5.923, 4.396, 10.949], [1.452, 8.335, 6.591], [1.031, 9.946, 8.592], [2.918, 7.83, 10.107], [2.44, 2.093, 10.453], [5.306, 8.948, 6.109], [4.437, 3.767, 10.669], [8.29, 6.208, 13.306], [5.923, 6.235, 5.468], [10.247, 4.506, 8.777], [1.723, 9.815, 7.17], [6.281, 4.722, 6.039], [6.855, 5.044, 7.528], [4.933, 3.802, 6.111], [8.547, 2.899, 7.447], [9.44, 5.187, 6.374], [0.447, 2.175, 8.04], [0.943, 2.064, 6.47], [4.836, 10.209, 7.068], [2.552, 1.24, 14.546], [8.419, 2.892, 11.329], [4.124, 4.078, 17.085], [0.598, 9.692, 19.131], [0.612, 6.426, 24.659], [0.607, 8.868, 24.721], [9.362, 2.48, 24.298], [2.358, 6.475, 22.7], [4.108, 6.425, 24.657], [2.359, 1.228, 22.716], [2.358, 7.721, 24.289], [4.13, 3.961, 19.09], [9.173, 5.55, 18.95], [9.358, 9.2, 22.907], [9.35, 0.332, 18.992], [5.861, 2.48, 24.298], [4.066, 0.044, 21.057], [5.862, 1.367, 20.525], [7.783, 9.116, 17.196], [2.53, 6.614, 20.553], [5.856, 6.479, 22.7], [4.796, 1.125, 10.243], [0.611, 5.062, 23.182], [2.359, 3.946, 22.901], [7.61, 8.868, 24.722], [0.609, 3.624, 24.717], [7.547, 2.558, 20.775], [9.359, 7.724, 24.291], [9.418, 3.03, 19.13], [2.351, 0.336, 19.059], [7.334, 7.745, 20.183], [5.881, 2.67, 18.877], [4.158, 2.565, 20.709], [9.175, 6.662, 20.563], [4.109, 10.314, 23.198], [0.588, 0.161, 21.036], [9.362, 6.476, 22.704], [0.654, 4.154, 19.218], [7.61, 10.316, 23.201], [5.861, 3.95, 22.903], [7.61, 1.182, 24.675], [2.36, 2.477, 24.299], [0.609, 10.314, 23.199], [9.363, 3.946, 22.899], [7.612, 5.062, 23.18], [0.612, 1.18, 24.675], [4.107, 8.866, 24.719], [9.382, 1.603, 20.621], [4.11, 1.18, 24.674], [7.707, 4.094, 17.14], [4.107, 5.286, 21.065], [2.285, 2.962, 19.021], [0.628, 2.752, 20.909], [5.86, 9.204, 22.911], [7.613, 3.625, 24.713], [5.86, 1.232, 22.716], [5.858, 7.722, 24.289], [0.525, 4.481, 17.211], [7.797, 9.459, 19.151], [9.674, 8.338, 19.636], [4.109, 5.062, 23.182], [2.358, 9.2, 22.908], [7.631, 5.285, 21.048], [9.36, 1.226, 22.718], [2.004, 8.368, 19.801], [7.607, 6.427, 24.653], [0.872, 9.199, 17.203], [2.331, 1.622, 20.626], [0.584, 5.661, 20.876], [5.857, 5.246, 19.067], [4.108, 3.623, 24.715], [7.544, 3.925, 19.167], [3.877, 9.473, 19.276], [5.857, 6.454, 20.607], [8.795, 9.042, 15.3], [7.644, 0.046, 21.019], [2.281, 7.67, 15.45], [5.941, 3.714, 15.73], [6.235, 5.833, 14.915], [3.588, 9.194, 17.251], [0.353, 5.985, 12.536], [2.485, 5.449, 19.01], [10.037, 3.188, 13.984], [4.374, 7.716, 20.15], [2.324, 4.633, 15.859], [2.514, 8.41, 13.289], [5.816, 10.264, 19.106], [9.173, 5.654, 16.68], [1.718, 4.986, 11.025], [5.286, 10.35, 15.559]]}, "structure_after_r2SCAN": {"cell_angstrom": [10.5, 10.5, 30.0], "elements": "O Si O Si O O Si Si O Si O Si O O O O Si O O O O Si Si O O O Si O O O O O Si O O O O Si O O O O Si O O Si Si Si O O O Si O O Si O O O O O O Si Si O O O O O Si Si Si Si O Hf O O Hf O O O Hf Hf O O O Hf O Hf O Hf O O Hf O O O O Hf O O O O O Hf Hf O O Hf Hf O O Hf Hf O Hf O O Hf O O O O O O O O Hf O Hf O Hf O O O O O O Hf O O O Hf Hf Hf Pb O O Pb O O O O Pb O Pb Pb O Pb Pb Pb", "tags": "0011100001111100010101111001100101010111011010111111001101100000000000111122222221121211112122221211111121212222222221211112222111221212111121111111111111111111", "positions_angstrom": [[10.264, 2.8, 5.555], [2.263, 7.018, 7.1], [5.972, 4.986, 12.444], [2.252, 9.041, 16.23], [4.061, 9.003, 9.995], [3.798, 2.827, 8.344], [10.419, 5.594, 7.595], [8.931, 3.667, 6.064], [3.517, 6.931, 6.096], [6.548, 6.275, 13.277], [6.864, 3.116, 10.837], [3.862, 2.437, 9.903], [8.612, 2.036, 12.678], [3.262, 6.733, 11.216], [2.628, 7.058, 8.68], [5.298, 7.05, 7.92], [6.586, 6.3, 8.512], [0.868, 1.754, 14.907], [7.691, 7.498, 8.578], [8.989, 6.794, 10.78], [1.378, 5.684, 6.916], [1.458, 1.621, 11.632], [6.159, 9.203, 12.655], [9.176, 2.381, 10.003], [0.483, 0.464, 11.02], [4.754, 1.205, 6.403], [3.985, 2.627, 6.74], [6.285, 9.797, 11.116], [3.636, 1.71, 14.952], [5.816, 10.239, 8.374], [1.142, 0.468, 6.185], [6.169, 7.595, 12.425], [9.658, 3.0, 8.625], [4.725, 9.555, 13.376], [2.437, 2.69, 6.192], [2.31, 0.877, 12.787], [10.167, 6.987, 8.372], [9.275, 5.896, 12.092], [2.216, 9.987, 14.874], [7.284, 9.71, 13.675], [7.506, 3.908, 5.278], [1.544, 8.55, 10.642], [5.244, 10.125, 9.928], [3.308, 9.922, 7.495], [8.976, 4.395, 11.584], [5.055, 7.336, 6.333], [0.506, 9.676, 10.063], [9.075, 7.613, 9.416], [6.274, 5.611, 9.938], [0.824, 2.985, 12.209], [9.504, 9.102, 9.854], [5.888, 4.4, 10.95], [1.452, 8.335, 6.591], [1.031, 9.946, 8.592], [2.949, 7.823, 10.094], [2.355, 2.169, 10.388], [5.306, 8.948, 6.109], [4.405, 3.769, 10.672], [8.212, 6.218, 13.282], [5.923, 6.235, 5.468], [10.247, 4.506, 8.777], [1.723, 9.815, 7.17], [6.281, 4.722, 6.039], [6.855, 5.044, 7.528], [4.933, 3.802, 6.111], [8.547, 2.899, 7.447], [9.44, 5.187, 6.374], [0.447, 2.175, 8.04], [0.943, 2.064, 6.47], [4.836, 10.209, 7.068], [2.254, 1.093, 14.429], [8.394, 2.889, 11.356], [4.078, 4.798, 16.755], [0.594, 10.405, 18.767], [0.588, 7.209, 24.275], [0.582, 9.65, 24.337], [9.337, 3.263, 23.914], [2.333, 7.258, 22.316], [4.083, 7.208, 24.273], [2.334, 2.01, 22.332], [2.333, 8.504, 23.905], [4.093, 4.731, 18.749], [9.166, 6.318, 18.553], [9.334, 9.983, 22.523], [9.377, 1.082, 18.592], [5.836, 3.262, 23.914], [4.04, 0.817, 20.687], [5.845, 2.13, 20.126], [7.838, 9.879, 16.842], [2.503, 7.364, 20.196], [5.831, 7.262, 22.316], [4.681, 1.109, 10.231], [0.587, 5.845, 22.798], [2.334, 4.728, 22.517], [7.585, 9.651, 24.338], [0.585, 4.407, 24.333], [7.524, 3.316, 20.381], [9.334, 8.506, 23.907], [9.4, 3.787, 18.756], [2.343, 1.048, 18.629], [7.301, 8.469, 19.732], [5.864, 3.425, 18.48], [4.136, 3.314, 20.319], [9.152, 7.408, 20.176], [4.085, 11.097, 22.814], [0.581, 0.924, 20.648], [9.337, 7.258, 22.32], [0.628, 4.912, 18.84], [7.586, 11.098, 22.817], [5.836, 4.733, 22.519], [7.586, 1.965, 24.291], [2.335, 3.26, 23.915], [0.584, 11.097, 22.815], [9.338, 4.728, 22.515], [7.588, 5.845, 22.796], [0.588, 1.963, 24.291], [4.083, 9.649, 24.335], [9.371, 2.355, 20.225], [4.086, 1.963, 24.29], [7.704, 4.794, 16.78], [4.085, 6.028, 20.682], [2.256, 3.711, 18.648], [0.61, 3.506, 20.526], [5.836, 9.987, 22.527], [7.588, 4.408, 24.329], [5.835, 2.014, 22.332], [5.834, 8.505, 23.905], [0.515, 5.205, 16.828], [7.797, 10.211, 18.782], [9.643, 9.139, 19.384], [4.084, 5.844, 22.798], [2.334, 9.983, 22.524], [7.608, 6.043, 20.668], [9.336, 2.009, 22.334], [1.993, 9.166, 19.595], [7.583, 7.21, 24.269], [0.895, 9.387, 17.031], [2.302, 2.359, 20.22], [0.555, 6.407, 20.502], [5.833, 6.0, 18.684], [4.084, 4.406, 24.331], [7.533, 4.691, 18.793], [3.865, 10.192, 18.971], [5.842, 7.2, 20.224], [9.0, 10.022, 15.011], [7.627, 0.815, 20.624], [2.371, 7.572, 15.569], [5.88, 4.105, 15.616], [5.985, 6.172, 14.753], [3.613, 9.503, 17.03], [0.298, 5.984, 12.584], [2.457, 6.216, 18.635], [9.996, 3.231, 14.045], [4.346, 8.459, 19.852], [2.315, 5.283, 15.495], [2.804, 8.29, 13.194], [5.784, 11.005, 18.722], [9.146, 6.365, 16.24], [1.615, 4.981, 11.019], [5.226, 10.699, 15.396]]}, "run_times": ["melt and quench of 2 cells with the learned potential PET-MAD, 64 runs (160 atoms): 1,930 to 5,071 s each on 4 vCPUs (AMD EPYC, Intel Xeon).", "r²SCAN relaxation, 128 runs (160 atoms): 90 to 915 s each on 16 vCPUs (AMD EPYC, Intel Xeon).", "HSE06 single point, 4 runs (160 atoms): 415 to 471 s each on 16 vCPUs (AMD EPYC)."]}